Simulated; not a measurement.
{"film": "amorphous In–Ga–Zn oxide (In:Ga:Zn = 3:2:1)", "defect": "an oxygen vacancy", "series": "Oxygen vacancies in amorphous In–Ga–Zn oxide (In:Ga:Zn = 3:2:1), from site to site", "method": "Plane-wave PAW DFT in our DFT code, at the one k-point (¼, ¼, ¼) and at the film's own fixed lattice. r²SCAN found the structures, with the middle of a smooth cutoff at 330 eV in the searches and then at 540 eV. HSE06, DD-PBE0 and HISS are single points at those structures, at 510 eV. DD-PBE0 has 1/ε∞ = 0.267 of exact exchange, by the film's calculated ε∞, and HISS is a double range-separated hybrid. An even number of electrons was relaxed without spin, and then tested for a lower magnetic state in r²SCAN, but in the hybrids only at saddles with a narrow gap. \"HSE06, relaxed\" is no single point, but has each structure converged again in HSE06. At each charge DFT relaxed starting structures about the site, and for a full shell that stayed there a learned potential proposed more. The lowest form at the site was taken, which needn't be the lowest in the cell. Where hops were searched, it then settled, step by step, into any lower minimum that it reaches with its electrons kept, either over less than 0.2 eV or, if that minimum is no hop away, by a way no higher than its lowest hop. Values are for the settled form unless they say otherwise. A vacancy lies at that O site of the perfect film which is left over when all O are matched to those by the least movement, so it can move while trapped electrons stay on some of the same metals. An ionised one often settles at another site, and its main level then includes that move. Annealing, which wasn't done, would let an ionised one find lower sites and the glass close up further about it, and so raise its levels. A formation energy has the Fermi level at the conduction edge, counts O from ½O₂ and H from ½H₂ at rest, and has Kumagai and Oba's correction for a charge's images. A level (q/q′) is the Fermi level at which those charges tie. Levels are counted from the same method's conduction edge in the perfect cell, with its atoms at rest, so a negative one is in the gap and a positive one in the band. That edge is at Γ, from a 2×2×2 mesh. Electrons that spread over more than a quarter of the atoms are the band's, and give no value. Atoms' shares and charges, lengths and harmonic wavenumbers are r²SCAN's. A free energy adds the ideal gas and three modes for each atom that comes or goes, and no other change in the film's vibrations or edges. To see whether the glass itself had relaxed, each full shell's form was undone, with any missing O put back in the best of up to 25 holes. A form one hop away wasn't, and may include such a gain. It's the end of one of the lowest few hops, and others may end lower. In, Ga and Zn count as bonded to O within 2.65, 2.35 and 2.5 Å, and to H within 2.45, 2.2 and 2.25. A bond to O is broken or made if it passes that by 0.15 Å on both sides. Coordinates are in Å from the O, the vacant site, the H or the middle of two H.", "film's_making": "The film is modelled by 8 cubic, periodic and stoichiometric cells of 174 atoms, with no surface and no hydrogen of their own. A learned potential cooled each from a melt, at 10 K/ps from 1,900 to 700 K, at no pressure. r²SCAN relaxed the cells to zero pressure, though a cube keeps a shear stress of about 1 GPa, and aged them: it put a vacancy (neutral, and +2) or a proton at each O, or a hydride beside each metal atom, relaxed, undid that and relaxed again, and kept any form that was over 0.04 eV lower with no O–O or metal–metal bond. A wider search can still find lower ones. A sputtered or ALD film isn't made so, and its structure may differ.", "known_errors": "At 34 sites r²SCAN's search was repeated with twice the effort and another seed. Of their 60 forms, 49 kept their energy within 0.05 eV. Seven came out lower, by up to 0.4 eV (about 30% of r²SCAN's gap), and four higher, by up to 0.75. Forms in five compositions were relaxed again in cells eight times as large, in r²SCAN at the lower cutoff and with no new search. Some bare vacancies then gave their electrons to the band, and fell by 0.4 to 1.5 eV (30% of r²SCAN's gap or more), so the small cell can hold forms that a film wouldn't. They were all three neutral ones whose filled level lay within 0.3 eV of the conduction edge, three of 13 from there to 0.7, and seven of nine at +1 within 0.6, but none of 13 deeper forms. With electrons kept at the defect, 39 levels moved by 0.05 eV (root mean square; 4% of that gap), and 81 formation energies by 0.06, but 20 others, in which more than five atoms move over 0.5 Å, by 0.18 (15%). At the same structures, 16 r²SCAN levels differed in VASP by 0.04 eV, and 40 formation energies by 0.07 (root mean squares; 3 and 5% of the gap). From each method's conduction edge, 29 levels lay on average 0.57 eV higher in r²SCAN than in the RPA with G₀W₀'s edge, and 0.40 higher in HSE06 (19 and 14% of G₀W₀'s gap). DD-PBE0's and HISS's differed from the RPA's by 2 and 5% of it (root mean squares), though their gaps are 17% wider. Where the ionised vacancy barely stays at its site, how far it settles depends on the search. ", "lab_check": "We found no measured thermodynamic level or formation energy of this defect in an amorphous film, so those and their trends with composition are unchecked. In crystalline ZnO, each method makes the vacancy deep, with no stable +1 charge, as is observed. Its filled level's depth there was 32% (1.0 eV) less than its absorption peak's energy in HSE06, which misses our bar of 0.8 eV, and 9 to 11% less in DD-PBE0 and HISS. With no bar set, 53 neutral vacancies' filled levels in amorphous InGaZnO₄ were compared with the mean optical depths of states in two sorts of transistor, which were put down to vacancies only by comparison with DFT. On average HSE06's were 17 and 31% too shallow, DD-PBE0's 36 and 13% too deep, and HISS's within 15%. HSE06's gap of amorphous InGaZnO₄ is 21% under measured ones, and DD-PBE0's and HISS's are 8 to 9% over.", "cell": {"atoms": "In36 Ga24 Zn12 O102", "side_Å": 13.08, "film's_density_g/cm³": 6.15}, "site": "cell 8, site 107 (InGaZn2), an O that was chosen at random, apart from its cell's others", "that_O_in_the_perfect_film": {"its_metals_(and_how_many_O_each_has)": "Ga at 1.87 Å (5 O), Zn at 2.04 Å (4 O), Zn at 2.09 Å (5 O), In at 2.10 Å (5 O)", "Bader_charge_e": -1.3, "electron's_potential_energy_over_the_mean_at_O_eV": -0.27, "atoms_within_3.5_Å_xyz": "O 0.00 0.00 0.00; Ga 0.45 -0.90 -1.58; Zn -1.04 -0.99 1.45; Zn 1.23 0.90 1.43; In -0.94 1.67 -0.86; O 0.08 0.78 -2.60; O 0.58 -2.60 -0.73; O -0.11 2.59 0.95; O 0.27 -0.26 2.74; O -1.31 -1.47 -2.22; O 2.88 -0.12 0.92; O -2.67 0.11 1.72; O 2.38 -0.74 -2.08; O -2.94 1.21 -1.10"}, "cell's_gap_eV": {"r²SCAN": 1.42, "HSE06": 2.54, "DD-PBE0": 3.39, "HISS": 3.45, "HSE06, relaxed": 2.6}, "calculated_static_permittivity_in_the_correction": 14.0, "charges": [{"charge": "+2", "starting_structures": "28, of which 2 went to another place or bonding", "film's_change": {"furthest_move": "In by 1.23 Å", "move_over_0.5_Å": "1 In, 1 Ga, 2 O and 1 Zn", "bonds_broken": "3 In–O", "bonds_made": "2 In–O, 1 Ga–O and 1 Zn–O"}, "atoms_within_3.5_Å_xyz": "In -0.95 1.76 -0.91; Zn 1.34 0.97 1.59; O -0.10 2.31 0.92; O 0.05 0.73 -2.43; Ga 0.58 -1.10 -2.22; O 0.55 -2.36 -0.81; Zn -1.08 -1.36 1.94; O 0.30 -0.27 2.70; O 2.87 -0.01 0.91; O -1.46 -1.49 -2.38; O -2.61 -0.04 1.83; O -2.86 1.14 -0.97; O 2.53 -0.63 -2.11", "formation_energy_eV": {"r²SCAN": 3.61, "HSE06": 3.84, "DD-PBE0": 4.62, "HISS": 4.98, "HSE06, relaxed": 3.9}, "of_which_the_images'_correction_in_r²SCAN_eV": 0.36, "a_lower_form_one_hop_away": {"hop": "the vacancy moves", "barrier_in_r²SCAN_eV": 0.68, "formation_energy_eV": {"r²SCAN": 2.92, "HSE06": 3.08, "DD-PBE0": 3.85, "HISS": 4.09, "HSE06, relaxed": 3.16}}}, {"charge": "+1", "starting_structures": "6, of which 6 gave electrons to the conduction band", "no_form": "r²SCAN found none here, and the hybrids weren't tried."}, {"charge": "0", "starting_structures": "35, of which 2 gave electrons to the conduction band", "trapped_electrons": {"of_the_highest_filled_level": "In with 4 O has 23% (and gains 0.74 e), Zn with 3 O has 12% (and gains 0.24 e)", "closest_of_those_metals": "In–Zn at 2.97 Å, against 3.53 in the perfect film"}, "film's_change": {"furthest_move": "In by 1.23 Å", "move_over_0.5_Å": "1 In, 1 Ga and 2 O", "bonds_broken": "3 In–O", "bonds_made": "2 In–O and 1 Ga–O"}, "atoms_within_3.5_Å_xyz": "In -0.80 1.37 -0.71; Zn -1.07 -0.78 1.31; Zn 1.28 1.02 1.49; Ga 0.59 -1.11 -2.24; O 0.57 -2.43 -0.89; O 0.27 -0.21 2.67; O 0.16 0.72 -2.62; O 0.01 2.62 1.08; O 2.86 -0.06 0.93; O -1.46 -1.47 -2.41; O -2.72 0.19 1.75; O -2.91 1.28 -1.11; O -2.07 -2.49 0.99; O 2.55 -0.68 -2.13", "trapped_electrons'_Kohn–Sham_level_eV": {"r²SCAN": -0.34, "HSE06": -0.79, "DD-PBE0": -1.54, "HISS": -1.17, "HSE06, relaxed": -0.97}, "formation_energy_eV": {"r²SCAN": 4.02, "HSE06": 3.88, "DD-PBE0": 3.95, "HISS": 4.44, "HSE06, relaxed": 3.89}}], "level_(+2/0)_from_the_conduction_edge_eV": {"r²SCAN": 0.2, "HSE06": 0.02, "DD-PBE0": -0.34, "HISS": -0.27, "HSE06, relaxed": -0.01}, "that_level_with_the_lower_forms_one_hop_away_eV": {"r²SCAN": 0.55, "HSE06": 0.4, "DD-PBE0": 0.05, "HISS": 0.18, "HSE06, relaxed": 0.37}, "stable_charge_at_the_conduction_edge,_before_any_hop": {"r²SCAN": "+2", "HSE06": "+2", "DD-PBE0": "0", "HISS": "0", "HSE06, relaxed": "0"}, "those_methods_agree_on_it": false, "notes": ["At charge +2, the film doesn't go back once the defect is undone, but in r²SCAN stays 0.23 eV over where it began.", "At charge 0, r²SCAN's search found a way under 0.2 eV high on which it gives electrons to the conduction band.", "At charge 0, the film doesn't go back once the defect is undone, but in r²SCAN stays 0.23 eV over where it began.", "In DD-PBE0, HISS and relaxed HSE06, the other charge is the stable one after that hop."], "note_on_the_runs": "A run of rough relaxations has up to four, with the time of all and the steps of the longest.", "run_times": ["rough r²SCAN relaxations of a search, in our DFT code, 37 runs (173 to 174 atoms): 122 to 3,225 s each on 4 vCPUs (AMD EPYC, Intel Xeon).", "relaxations with a learned potential, and not DFT, 2 runs (173 atoms): 6 to 8 s each on one shared H100.", "r²SCAN relaxation and single point, in our DFT code, 5 runs (173 to 174 atoms): 160 to 527 s each on 8 vCPUs (AMD EPYC, Intel Xeon).", "single points in HSE06, DD-PBE0, HISS, with the search for lower states, in our DFT code, 3 runs (173 to 174 atoms): 42 to 54 s each on one H100.", "HSE06 relaxation and single point, in our DFT code, 3 runs (173 to 174 atoms): 23 to 24 s each on one H100.", "the molecule O₂ in each method, in our DFT code (2 atoms): 291 s on 8 vCPUs (AMD EPYC).", "r²SCAN force constants by finite differences, in our DFT code (174 atoms): 289 s on 8 vCPUs (AMD EPYC).", "single points in r²SCAN, HSE06, DD-PBE0, HISS, with the search for lower states, in our DFT code (174 atoms): 135 s on one H100.", "single points in HSE06, with the search for lower states, in our DFT code (174 atoms): 41 s on one H100."]}